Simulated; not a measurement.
{"formula": "YbMgSn", "space_group": "P-62m", "property": "electron–phonon coupling and superconductivity", "method": {"name": "An attempt at harmonic phonons and their coupling to the electrons by linear response in PBEsol, with spin–orbit coupling, and then at the isotropic Eliashberg equations, with an assumed μ* of 0.13, the conventional value (arXiv:cond-mat/9604124), which we take at the phonons' root mean square energy", "program": "dft", "known_error": "In our tests on 11 heavy superconductors it gave 0.4 to 3.4 times the measured transition temperatures, and typically 0.8 times, but no crystal in those tests has f electrons among its bands. Those runs had passed the checks that this one failed."}, "notes": ["PBEsol treats the f electrons of Yb as ordinary band electrons, which is wrong where they are nearly localised. Their repulsion, which is left out, makes them heavier, and can break pairs or bind them without phonons, so the real heat capacity and transition may be quite different.", "The second relaxation has no spin–orbit coupling.", "It's in PBEsol since we don't run r²SCAN's linear response with spin–orbit coupling.", "The remaining notes are on the crystal's structure and ground state.", "r²SCAN binds trivalent Yb too weakly, by about 0.6 eV for each Yb atom beyond its usual error, and divalent YbCl₂ by 0.4, in our tests against measurement. It also puts Yb's filled 4f levels too high, which narrows the gap of a compound of divalent Yb or closes it."], "caution": "Some of these results are doubtful; see the notes after them.", "values": {"electron_phonon_coupling_lambda": null, "superconducting_temperature_K": null}, "structure": {"cell": {"a": 7.587, "c": 4.664}, "sites": [["Yb", "3f", 0.4259, 0, 0], ["Mg", "3g", 0.754, 0, 0.5], ["Sn", "1a", 0, 0, 0], ["Sn", "2d", "1/3", "2/3", 0.5]], "relaxed_in": "r²SCAN", "starting_structure": "a calculated one from the Materials Project"}, "ground_state": {"method": "r²SCAN", "program": "dft", "energy_above_hull_meV_per_atom": 0, "magnetic_order": "none"}, "notes_on_the_results": {"notes": ["No value is given. It is a semimetal or a poor metal, with a plasma energy of 1.0 eV in PBEsol, whose few carriers depend too much on the functional and the mesh.", "The run's numbers follow all the same. They may be far off.", "The DFT code relaxed the crystal again in PBEsol, where its volume is 2.8% smaller. Linear response gave its harmonic phonons and their coupling to the electrons, with spin–orbit coupling, on a mesh that stands for a supercell 14 Å wide. The electrons' smearing of 0.4 eV, with which the phonons were calculated, can hide a weak charge-density wave. For the sums over the Fermi surface, the phonons and their coupling were interpolated onto a much denser mesh.", "Coupling: λ = 0.03, with 0.17 states per eV per atom at PBEsol's Fermi level. The phonons that couple have a logarithmic mean of 10.2 meV and a root mean square of 13.2 meV, so λ⟨ω²⟩ = 5 meV². That product goes inversely as the mass of the atoms that move, so it weighs light atoms most, and compares the strength of scattering only between crystals of like masses. The highest phonon is 33.9 meV.", "Phonons under 10.3 meV give half of λ. By wavevector, the 11% of the zone that couples most strongly gives half. The three lowest of the 27 branches give 19%. By the atoms that move, Yb gives 0.01, Mg gives 0.00 and Sn gives 0.01.", "Transition: the isotropic Eliashberg equations give none down to 0.1 K with an assumed repulsion of μ* = 0.13, or even 0.10.", "The coupling makes the electrons 1 + λ = 1.03 times as heavy, and with that their heat capacity over the temperature is γ = 1.21 mJ/(mol K²) per formula unit. The bands alone give a plasma energy of E = 1.0 eV and a Fermi speed of v = 0.25 × 10⁶ m/s, in the mean over directions. With no isotropic transition, no gap, penetration depth or coherence length is given.", "With an eighth of the points on the mesh for the Fermi surface, λ comes out 5% lower. The density of states on the mesh for the Fermi surface is 7% above the converged one, so λ is probably about as much too high. The figure that is given for the states at the Fermi level is the converged one, and not the mesh's. The phonons' own mesh wasn't refined. At q = (0, 0, 0.5) and q = (0.5, 0, 0.5) in the reciprocal axes of the cell that is given, where a distortion would double the primitive cell, the phonons are merely interpolated, so an instability there could be missed.", "The remaining notes are on the crystal's structure and ground state.", "Learned potentials relaxed some other structures of this formula and put them higher, and DFT didn't calculate them, so one may still be lower.", "The ground state's bands, in r²SCAN, touch or overlap only slightly, and that functional can close a real gap.", "Spin–orbit coupling takes the ground state's density of states at the Fermi level from 0.16 to 2.01 per eV per atom. So large a change may come from a sharp peak, and is then unreliable."]}, "run_times": {"this_property": ["PBEsol single point, 2 runs (9 atoms): 5 s (45 k-points) and 19 s (539 k-points) on 4 vCPUs (AMD EPYC).", "PBEsol relaxation (9 atoms, 200 k-points, 5 steps): 14 s on 4 vCPUs (AMD EPYC).", "PBEsol+SOC DFPT electron–phonon coupling with its ground state, Boltzmann resistivity and Eliashberg equations (9 atoms, 96 k-points, 12-point q-mesh, 2,592-point fine k- and q-mesh): 64 min on 60 vCPUs (Intel Xeon).", "Together these used 64 vCPU-hours."]}}